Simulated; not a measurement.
{"formula": "Ba3Sr", "space_group": "P-6m2", "property": "plasma frequency and Fermi velocity", "method": {"name": "r²SCAN", "program": "The DFT code and BoltzTraP2 26.3.1", "known_error": "In our tests on 28 metals, its plasma frequencies missed the measured ones by 13% in the median and were mostly too high, most of all in the magnets Fe and FeSn, at 1.7 and 2.6 times the measured."}, "notes": ["BoltzTraP2 interpolated the bands from 176 irreducible k-points. The sums over the Fermi surface are at 300 K, without spin–orbit coupling. The plasma frequency is Drude's, unscreened. All electrons are taken to have one mean free path λ, which isn't calculated. Correlations that make electrons heavier are left out."], "caution": "The crystal's structure or ground state is in some doubt; see the notes after the results.", "values": {"plasma_frequency_eV": 1.49, "rms_fermi_velocity_1e5_m_per_s": 3.44, "resistivity_times_mean_free_path_1e-16_ohm_m2": 83.9, "lowest_plasma_frequency_eV": 1.21, "highest_plasma_frequency_eV": 1.94, "resistivity_times_mean_free_path_along_best_axis_1e-16_ohm_m2": 53.9, "resistivity_times_mean_free_path_along_worst_axis_1e-16_ohm_m2": 116}, "structure": {"cell": {"a": 4.533, "c": 14.473}, "sites": [["Ba", "1a", 0, 0, 0], ["Ba", "2h", "1/3", "2/3", 0.2525], ["Sr", "1b", 0, 0, 0.5]], "relaxed_in": "r²SCAN", "starting_structure": "a calculated one from the Alexandria database"}, "ground_state": {"method": "r²SCAN", "program": "dft", "energy_above_hull_meV_per_atom": 0, "magnetic_order": "none", "kind_of_order_is_decided_in_this_method": false}, "notes_on_the_results": {"notes": ["The plasma frequency is 1.21 eV in the ab plane and 1.94 along c, with a root mean square of 1.49. On their own k-mesh, these sums have 0.46 states per eV and atom at the Fermi level.", "The resistivity times λ is 116 × 10⁻¹⁶ Ω m² in the ab plane and 53.9 along c, with a harmonic mean of 83.9.", "The remaining notes are on the crystal's structure and ground state.", "No moments are counted, by the atomic spheres and the net moment, but the run that gives the ground state's energy is spin-polarised, which the real crystal may not be. Its spin density's absolute value adds up to 0.70 μB per atom. Other results here may be for a state without spin. A rougher run with a net moment of 1 μB held in the primitive cell lay 51 meV per atom lower, so a state with moments probably lies lower."]}, "run_times": {"this_property": ["r²SCAN single point with band energies, 5 runs (4 atoms): from 17 s (243 k-points, bands at 42 k-points) to 37 s (1,125 k-points, bands at 81 k-points) on 4 vCPUs (Intel Xeon), summing to 2.2 min.", "r²SCAN single point with band energies, 6 runs (4 atoms, 1,125 k-points): from 19 s (bands at 176 k-points) to 60 s (bands at 320 k-points, spin-polarised) on 16 vCPUs (Intel Xeon), summing to 3.9 min.", "BoltzTraP2, band interpolation and Boltzmann transport, 3 runs (4 atoms): from 3 s (11 bands, 42 irreducible k-points) to 4 s (13 bands, 176 irreducible k-points) on 4 vCPUs (AMD EPYC), summing to 10 s.", "Together these used 72 vCPU-minutes."]}}